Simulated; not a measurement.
{"formula": "TaW", "space_group": "P4/nmm", "property": "orbital make-up of the electronic states", "method": {"name": "r²SCAN, with Löwdin's projections of the states", "program": "our DFT code", "known_error": "In our tests on 61 crystals, our DFT code and VASP agreed within 0.05 eV on a centre and 1 point on a share nine times in ten, but another choice of orbitals often changes a share by 10 to 60% of itself, and typically moves a centre by 0.1 eV, or by 0.3 for an early metal's d and 0.7 for a metal's p."}, "notes": ["Our DFT code projects the states on free atoms' orbitals, made orthogonal by Löwdin's method, and our own script averages over energy, so counts and shares are approximate.", "A shell's centre is the mean energy of the middle 80% of its filled states, over all its element's atoms, and its marks are the means around their 10% and 90% points. Its count includes its share of the bonds, so a formally empty shell has one too.", "Energies are from the Fermi level, and states are counted down to −17 eV. A shell may have gaps between its marks, so its centre is a mean and needn't be a level. Weight in a distant band can pull a mark far out, and the centre too.", "Densities of states are of both spins, and are converged to about 5%, except beside narrow peaks and in dips. Those at the Fermi level are averaged over about 0.1 eV, so beside a steep edge they take in its tail.", "The rest of the states lies in shells that aren't named, such as most elements' outer s, or in no orbital, as between the atoms. Most metals' empty p shells aren't projected on, so their neighbours' counts and shares take in part of that weight.", "These states are calculated without spin–orbit coupling, which would split Ta 5d and W 5d."], "values": {"filled_shells": {"Ta 5d": {"electrons_per_atom": 4.0, "centre_eV": -1.98, "lower_mark_eV": -4.3, "upper_mark_eV": -0.4}, "W 5d": {"electrons_per_atom": 5.0, "centre_eV": -2.33, "lower_mark_eV": -4.5, "upper_mark_eV": -0.6}}, "states_at_the_fermi_level_per_eV_per_atom": 0.6, "mean_states_per_eV_per_atom_in_ranges_from_the_fermi_level": {"−1.5 to 0 eV": 1.21, "−0.3 to 0 eV": 0.84, "0 to 0.3 eV": 0.51, "0 to 1.5 eV": 0.39}, "shares_at_the_fermi_level_percent": {"Ta 5d": 48, "W 5d": 32, "the rest": 20}, "states_at_the_fermi_level_per_eV_per_atom_of_its_element": {"Ta 5d": 0.57, "W 5d": 0.39}}, "structure": {"origin_choice": 2, "cell": {"a": 3.208, "c": 6.541}, "sites": [["Ta", "2c", 0.25, 0.25, 0.1316], ["W", "2c", 0.25, 0.25, 0.6177]], "relaxed_in": "r²SCAN", "starting_structure": "a calculated one from the Alexandria database"}, "ground_state": {"method": "r²SCAN", "program": "our DFT code", "energy_above_hull_meV_per_atom": 24, "magnetic_order": "none"}, "notes_on_the_results": {"notes": ["Within 1.5 eV of the Fermi level the density of states, per eV and atom and averaged over about 0.1 eV, is highest (1.55) at −0.80 eV. It stays above half of that from −2.53 to −0.12 eV. Within 1.5 eV of the Fermi level it is lowest (0.29) at +0.95 eV.", "The remaining notes are on the crystal's structure and ground state.", "The crystal lies 24 meV per atom above another structure of this formula, one from OQMD in space group Imma."]}, "run_times": {"this_property": ["Our DFT code, r²SCAN single point with density of states (4 atoms, 726 k-points, 4,000-point k-mesh for the density of states): 17 s on 4 vCPUs (AMD EPYC)."]}}